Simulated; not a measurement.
{"formula": "Na4BeCl6", "space_group": "Cc", "property": "Bader charges", "method": {"name": "r²SCAN+rVV10, with Bader's analysis of the density", "program": "our DFT code", "known_error": "In our tests on over 100 crystals, our DFT code's and VASP's mean charges of an element differed by 0.01 e in the median, and by about 0.3 e at most, in perchlorates, where our DFT code's match a calculation with all the electrons."}, "notes": ["A Bader charge is not an oxidation state: in a salt it's usually smaller, and in an alloy it also counts how the atoms share the space.", "Our own script averages the atoms' charges, and gives any maximum of the density on a bond between two like atoms of a non-metal or metalloid to those atoms.", "The remaining notes are on the crystal's structure and ground state.", "The gap of a halide in r²SCAN+rVV10 is typically 25 to 35% too narrow, by our tests."], "structure": {"cell": {"a": 12.739, "b": 6.978, "c": 13.106, "beta": 112.2}, "sites": [["Na", "4a", 0, 0.1265, 0], ["Na", "4a", 0.1211, 0.301, 0.3387], ["Na", "4a", 0.2869, 0.338, 0.6899], ["Na", "4a", 0.3435, 0.1315, 0.0036], ["Be", "4a", 0.0525, 0.2427, 0.7437], ["Cl", "4a", 0.0773, 0.4763, 0.6583], ["Cl", "4a", 0.1314, 0.3032, 0.9078], ["Cl", "4a", 0.1327, 0.0166, 0.707], ["Cl", "4a", 0.3097, 0.2377, 0.5065], ["Cl", "4a", 0.3852, 0.2934, 0.2024], ["Cl", "4a", 0.4464, 0.2967, 0.8881]], "relaxed_in": "r²SCAN+rVV10", "starting_structure": "a calculated one from the Alexandria database"}, "values": {"mean_charges_e": {"Na": 0.88, "Be": 1.72, "Cl": -0.88}, "mean_basin_volumes_Å3": {"Na": 9.9, "Be": 1.8, "Cl": 37.7}}, "ground_state": {"method": "r²SCAN+rVV10", "program": "our DFT code", "energy_above_hull_meV_per_atom": 60, "magnetic_order": "none"}, "run_times": {"this_property": ["Our DFT code, r²SCAN+rVV10 single point with Bader charges (22 atoms, 81 k-points): 42 s on 16 vCPUs (Intel Xeon)."]}}